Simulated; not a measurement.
{"formula": "AgGaGeS4", "space_group": "I-4", "property": "point defect", "of": {"defect": "S vacancy"}, "method": {"name": "DD-RSH-CAM supercell at one k-point, with the atoms held where r²SCAN left them after a search in PBEsol, and corrected for its size", "program": "VASP 6.6.1, with our DFT code for the band gap and the permittivities, and pydefect 0.10.1 for the correction", "known_error": "Seven anion vacancies' levels were 0.2 eV from measured ones on average."}, "notes": ["Charges from +2 to −2 were calculated, in a supercell of 56 atoms whose images lie 11.5 Å apart. There, at one mean-value k-point, away from Γ, VASP relaxed 13 defect structures with PBEsol, and then, with r²SCAN, the best at each charge that the defect held. A relaxation stops, often at its first step in the second functional, once it is predicted to gain under 4 meV more in the first or 8 meV in the second, and that gain is counted. One that runs out of steps may have up to 50 meV left. The size correction (after Kumagai and Oba) uses a static permittivity of 8.4 to 8.8 by axis.", "Only the nearest neighbours are listed, so longer bonds may be left out.", "The remaining notes are on the crystal's structure and ground state.", "r²SCAN puts Cu's and Ag's filled d levels too high, so such a compound's gap is typically 0.6 to 1.1 eV too narrow, and can close."], "caution": "The crystal's structure or ground state is in some doubt; see the notes after the results.", "values": {"host_band_gap_eV": 3.74, "stable_charges": [2, 0, -1, -2], "transition_levels": [{"charges": "+2/0", "above_valence_band_eV": 1.19, "below_conduction_band_eV": 2.54}, {"charges": "0/-1", "above_valence_band_eV": 2.54, "below_conduction_band_eV": 1.19}, {"charges": "-1/-2", "above_valence_band_eV": 3.03, "below_conduction_band_eV": 0.71}]}, "structure": {"cell": {"a": 5.737, "c": 9.675}, "sites": [["Ag", "2a", 0, 0, 0], ["Ga", "2b", 0, 0, 0.5], ["Ge", "2c", 0, 0.5, 0.25], ["S", "8g", 0.2187, 0.2435, 0.3646]], "relaxed_in": "r²SCAN", "starting_structure": "a calculated one from the Alexandria database"}, "ground_state": {"method": "r²SCAN", "program": "our DFT code", "energy_above_hull_meV_per_atom": 0, "magnetic_order": "none"}, "notes_on_the_results": {"notes": ["VASP then ran DD-RSH-CAM on five of the defect's structures and on the perfect cell, with the atoms held. Those are the states that were stable in r²SCAN or might become so, and the hybrid hasn't tested any other charge. The valence-band top is the perfect cell's highest level, moved by r²SCAN's step from its k-point to the true top, and the gap of 3.7 eV is DD-RSH-CAM's by our DFT code. DD-RSH-CAM's share of exact exchange falls from 100% at short range to 17% at long range, which is the inverse of the crystal's electronic permittivity, and is half way between at 0.4 Å.", "As the Fermi level rises through the gap, the defect's charge goes from +2 to 0, then −1, then −2. (+2/0) lies 1.19 eV above the valence-band top and 2.54 eV below the conduction-band bottom. It takes more than one electron at once (negative U), and there the charge +1 lies 0.47 eV higher. (0/−1) lies 2.54 eV above the valence-band top and 1.19 eV below the conduction-band bottom. (−1/−2) lies 3.03 eV above the valence-band top and 0.71 eV below the conduction-band bottom.", "Counting from the valence-band top, the study from r²SCAN's energies, in HSE06's gap of 3.1 eV, has (+2/0) at 0.79 eV; (0/−1) at 1.88 eV; (−1/−2) at 2.52 eV. That puts (+2/0) 2.28 eV, (0/−1) 1.19 eV and (−1/−2) 0.55 eV below HSE06's conduction-band bottom.", "At a charge of +2, one Ge atom nearby moves 1.0 Å away from the site, and then has 3 S at 2.18 Å. At a charge of 0, its nearest Ge (at first 2.23 Å away) moves about 0.4 Å inwards, its nearest Ga (at first 2.29 Å away) moves about 0.3 Å inwards, and its nearest Ag (at first 2.55 Å away) moves about 0.55 Å outwards. At a charge of −1, with one unpaired electron and 57% of the atoms' spin on one Ga, one Ge and one Ag, one Ag atom nearby moves 1.3 Å towards the site, and then has 1 Ge at 2.60 Å, 1 Ga at 2.61 Å and 2 S at 2.67 to 2.81 Å. At a charge of −2, one Ag atom nearby moves 1.3 Å towards the site, and then has 1 Ga at 2.53 Å, 1 Ge at 2.68 Å and 2 S at 2.70 Å.", "The remaining notes are on the crystal's structure and ground state.", "Learned potentials relaxed some other structures of this formula and put them higher, and DFT didn't calculate them, so one may still be lower."]}, "run_times": {"this_property": ["Our DFT code, r²SCAN DFPT permittivity and Born charges with their ground state (7 atoms, 5×5×5 k-mesh, further k-points of its own for the field's response): 9 s on 16 vCPUs (AMD EPYC).", "Our DFT code, RPA@r²SCAN dielectric matrix at one q-point with its ground state (7 atoms, 4 k-points, 664 empty bands, 150 eV screening cutoff): 6 s on 16 vCPUs (AMD EPYC).", "Our DFT code, DD-RSH-CAM single point (7 atoms, 4×4×4 k-mesh): 29 s on 16 vCPUs (Intel Xeon).", "Our DFT code, DD-RSH-CAM's screened stand-in single point with band energies (7 atoms, 4×4×4 k-mesh, bands at 3 k-points): 68 s on 16 vCPUs (Intel Xeon).", "Our DFT code, r²SCAN single point (7 atoms, 4×4×4 k-mesh): 5 s on 4 vCPUs (AMD EPYC).", "Our DFT code, HSE06 single point with band energies (7 atoms, 4×4×4 k-mesh, bands at 3 k-points): 47 s on 16 vCPUs (AMD EPYC).", "Our DFT code, r²SCAN single point with band energies (7 atoms, 5×5×5 k-mesh, bands at 4 k-points): 8 s on 4 vCPUs (AMD EPYC).", "Our DFT code, r²SCAN DFPT Γ-point phonons, permittivity and Born charges with their ground state (7 atoms, 5×5×5 k-mesh, further k-points of its own for the field's response): 24 s on 16 vCPUs (AMD EPYC).", "pydefect, finite-size charge corrections, 18 runs: 2 to 3 s each on 4 vCPUs, summing to 42 s.", "Its runs, timed or not, include those on the perfect crystal, and the semilocal search for the defect's structures."]}}